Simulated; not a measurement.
{"formula": "CsOH", "space_group": "Pnma", "property": "band gap", "method": {"name": "HSE06, without phonons or spin–orbit coupling, but for the values that name the coupling", "program": "dft"}, "notes": ["Coordinates of k are in the reciprocal axes of the conventional cell."], "structure": {"cell": {"a": 4.502, "b": 4.332, "c": 11.414}, "sites": [["Cs", "4c", 0.2466, 0.25, 0.1117], ["O", "4c", 0.222, 0.25, 0.844], ["H", "4c", 0.377, 0.25, 0.7849]], "relaxed_in": "r²SCAN", "starting_structure": "a calculated one from the Materials Cloud three-dimensional crystals database, as copied in the data set Massive Atomic Diversity"}, "values": {"band_gap_eV": 5.43, "gap_type": "direct", "valence_top_at": "Γ", "conduction_bottom_at": "Γ", "least_direct_gap_eV": 5.43, "band_gap_with_spin_orbit_eV": 5.42}, "ground_state": {"method": "r²SCAN", "program": "dft", "energy_above_hull_meV_per_atom": 0, "band_gap_eV": 4.53, "magnetic_order": "none"}, "notes_on_the_results": {"notes": ["The valence bands are as high at the zone-boundary point k = (0.5, 0.5, 0.5), to within 0.01 eV.", "The gap with spin–orbit coupling is HSE06's, less the 0.01 eV that the coupling takes from the gap in r²SCAN on this structure."], "on_the_method": {"known_error": "In our tests on crystals other than halides to which it gave 4 to 6 eV, HSE06 missed 14 measured band gaps by 0.4 eV on average, nearly always too narrow, and 28 edges of absorption by as much, either way."}}, "run_times": {"this_property": ["HSE06 single point with band energies (12 atoms, 24 k-points, bands at 5 k-points): 12 s on 16 vCPUs (AMD EPYC).", "r²SCAN+SOC single point with band energies (12 atoms, 48 k-points, with a search for the band edges over many further k-points): 9 s on 16 vCPUs (AMD EPYC).", "Together these used 5.6 vCPU-minutes.", "Of these, the runs added for a study of the band edges with spin–orbit coupling (methods run: r²SCAN+SOC) used 2.4 vCPU-minutes.", "A calculation may also rest on runs that weren't added for it."]}}